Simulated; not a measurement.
{"series": "infrared bands: dissociative adsorption, as the face changes (reaction: B₂H₆(g) → BH₃* + BH₃(g); crystal: Ge; cover of the other sites: H)", "what_changes": "the face", "about": "These values are gathered from the members' own records, and the series may have further members that aren't given here. A pair of members is compared in the methods that have both. The methods disagree on it if two put it in opposite orders, each by more than any stated margin, and it's otherwise too close to tell if one is within that margin. Signs are counted likewise. A percentage is null where the mean size is within the margin. Agreement between methods doesn't show that they're right.", "quantities": [{"quantity": "the harmonic wavenumber of the mean M–H stretch of MH₂, after the step, in cm⁻¹", "methods_and_checks": ["Plane-wave PAW DFT on slabs in VASP 6.6.1, with each method's force constants at its own minimum, for the atoms around the named group alone. In the quantity's name, M stands for an added group's central atom, A for one of the face's own atoms other than C, N, O or a chalcogen, and Hal for a halogen. A mean is over r²SCAN+rVV10's modes of that motion, by our code's assignment, whatever their phase or intensity, so neither it nor a highest mode need be where a member's band peaks. The other methods' modes are matched to those. Anharmonicity, which these values lack, lowers a stretch of H by about 4%, or more if it's hydrogen-bonded. Against 31 measured bands of groups on semiconductors, r²SCAN+rVV10's wavenumbers (with anharmonicity for stretches of H, and otherwise harmonic) are a median 0.6% off, or 12 cm⁻¹, with 12 too high. 30 are within 6%, and the worst is 7% off. Of 23 differences of 20 cm⁻¹ or more between like bands, 23 have the right sign, and their median error is 30%. That passed our marks, which were a median of 2.5%, nine in ten within 6%, four signs in five, and differences to 50%."], "members": [{"member": "(001)-2×1, at the two atoms of one dimer (bare Ge and bare Ge)", "note": "Here it's the mean B–H stretch of BH₂ on two Ge.", "r²SCAN+rVV10": 2572.0, "rev-vdW-DF2": 2514.0, "PBEsol": 2513.0}, {"member": "(110), at two bonded surface atoms (bare Ge and bare Ge)", "note": "Here it's the mean B–H stretch of BH₂ on two Ge.", "r²SCAN+rVV10": 2596.0, "rev-vdW-DF2": 2537.0, "PBEsol": 2528.0}], "agreement": {"margin": 10.0, "all methods": {"on_each_member's_sign": {"agree": 2, "disagree": 0}, "on_each_pair's_order": {"agree": 1, "disagree": 0}}, "rev-vdW-DF2 against r²SCAN+rVV10": {"on_each_member's_sign": {"agree": 2, "disagree": 0}, "on_each_pair's_order": {"agree": 1, "disagree": 0}, "mean_difference": -58.5, "mean_absolute_difference_as_percent_of_the_mean_size": 2.3, "mean_absolute_difference_in_changes_between_members_as_percent_of_their_mean_size": 4.2}, "PBEsol against r²SCAN+rVV10": {"on_each_member's_sign": {"agree": 2, "disagree": 0}, "on_each_pair's_order": {"agree": 1, "disagree": 0}, "mean_difference": -63.5, "mean_absolute_difference_as_percent_of_the_mean_size": 2.5, "mean_absolute_difference_in_changes_between_members_as_percent_of_their_mean_size": 37.5}}}, {"quantity": "the harmonic wavenumber of the mean scissor of MH₂, after the step, in cm⁻¹", "methods_and_checks": ["Plane-wave PAW DFT on slabs in VASP 6.6.1, with each method's force constants at its own minimum, for the atoms around the named group alone. In the quantity's name, M stands for an added group's central atom, A for one of the face's own atoms other than C, N, O or a chalcogen, and Hal for a halogen. A mean is over r²SCAN+rVV10's modes of that motion, by our code's assignment, whatever their phase or intensity, so neither it nor a highest mode need be where a member's band peaks. The other methods' modes are matched to those. Anharmonicity, which these values lack, lowers a stretch of H by about 4%, or more if it's hydrogen-bonded. Against 31 measured bands of groups on semiconductors, r²SCAN+rVV10's wavenumbers (with anharmonicity for stretches of H, and otherwise harmonic) are a median 0.6% off, or 12 cm⁻¹, with 12 too high. 30 are within 6%, and the worst is 7% off. Of 23 differences of 20 cm⁻¹ or more between like bands, 23 have the right sign, and their median error is 30%. That passed our marks, which were a median of 2.5%, nine in ten within 6%, four signs in five, and differences to 50%."], "members": [{"member": "(001)-2×1, at the two atoms of one dimer (bare Ge and bare Ge)", "note": "Here it's the mean scissor of BH₂ on two Ge.", "r²SCAN+rVV10": 1053.0, "rev-vdW-DF2": 1021.0, "PBEsol": 1000.0}, {"member": "(110), at two bonded surface atoms (bare Ge and bare Ge)", "note": "Here it's the mean scissor of BH₂ on two Ge.", "r²SCAN+rVV10": 1060.0, "rev-vdW-DF2": 1027.0, "PBEsol": 1005.0}], "agreement": {"margin": 10.0, "all methods": {"on_each_member's_sign": {"agree": 2, "disagree": 0}, "on_each_pair's_order": {"agree": 0, "disagree": 0, "too_close_to_tell": 1}}, "rev-vdW-DF2 against r²SCAN+rVV10": {"on_each_member's_sign": {"agree": 2, "disagree": 0}, "on_each_pair's_order": {"agree": 0, "disagree": 0, "too_close_to_tell": 1}, "mean_difference": -32.5, "mean_absolute_difference_as_percent_of_the_mean_size": 3.1, "mean_absolute_difference_in_changes_between_members_as_percent_of_their_mean_size": null}, "PBEsol against r²SCAN+rVV10": {"on_each_member's_sign": {"agree": 2, "disagree": 0}, "on_each_pair's_order": {"agree": 0, "disagree": 0, "too_close_to_tell": 1}, "mean_difference": -54.0, "mean_absolute_difference_as_percent_of_the_mean_size": 5.1, "mean_absolute_difference_in_changes_between_members_as_percent_of_their_mean_size": null}}}]}